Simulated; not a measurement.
{"formula": "NbV2As3", "space_group": "Pmc2_1", "property": "plasma frequency and Fermi velocity", "method": {"name": "r²SCAN", "program": "The DFT code and BoltzTraP2 26.3.1", "known_error": "In our tests on 28 metals, its plasma frequencies missed the measured ones by 13% in the median and were mostly too high, most of all in the magnets Fe and FeSn, at 1.7 and 2.6 times the measured."}, "notes": ["BoltzTraP2 interpolated the bands from 2106 irreducible k-points. The sums over the Fermi surface are at 300 K, without spin–orbit coupling. The plasma frequency is Drude's, unscreened. All electrons are taken to have one mean free path λ, which isn't calculated. Correlations that make electrons heavier are left out.", "These are the figures of the magnetic order that is given, and can change much with that order."], "caution": "Some of these results are doubtful; see the notes after them.", "values": {"plasma_frequency_eV": 0.94, "rms_fermi_velocity_1e5_m_per_s": 1.8, "resistivity_times_mean_free_path_1e-16_ohm_m2": 107, "lowest_plasma_frequency_eV": 0.77, "highest_plasma_frequency_eV": 1.04, "resistivity_times_mean_free_path_along_best_axis_1e-16_ohm_m2": 90.7, "resistivity_times_mean_free_path_along_worst_axis_1e-16_ohm_m2": 145}, "structure": {"cell": {"a": 3.43, "b": 9.662, "c": 5.946}, "sites": [["Nb", "2a", 0, 0.111, 0], ["V", "2a", 0, 0.2202, 0.487], ["V", "2b", 0.5, 0.4687, 0.5013], ["As", "2a", 0, 0.3816, 0.7985], ["As", "2b", 0.5, 0.0691, 0.6652], ["As", "2b", 0.5, 0.2871, 0.1936]], "relaxed_in": "r²SCAN", "starting_structure": "a calculated one from the Alexandria database"}, "ground_state": {"method": "r²SCAN", "program": "dft", "energy_above_hull_meV_per_atom": 57, "magnetic_order": "antiferromagnetic"}, "notes_on_the_results": {"notes": ["The plasma frequency is 1.04 eV along a, 1.00 along b and 0.77 along c, with a root mean square of 0.94. On their own k-mesh, these sums have 0.17 states per eV and atom at the Fermi level.", "The resistivity times λ is 90.7 × 10⁻¹⁶ Ω m² along a, 97.9 along b and 145 along c, with a harmonic mean of 107.", "In this method it has few carriers, whose number rests on a slight overlap of the bands, so these figures are only rough.", "The remaining notes are on the crystal's structure and ground state.", "Only some starts reach its moments, and DFT often gives such a metal moments that the real one lacks, so this one's may not be real.", "The ground state's bands, in r²SCAN, touch or overlap only slightly, and that functional can close a real gap."]}, "run_times": {"this_property": ["r²SCAN single point with band energies, 9 runs (12 atoms, 440 k-points, spin-polarised): from 59 s (bands at 116 k-points) to 3.9 min (bands at 320 k-points) on 16 vCPUs, summing to 16 min.", "BoltzTraP2, band interpolation and Boltzmann transport, 4 runs (12 atoms, 10 bands): from 5 s (116 irreducible k-points) to 31 s (2,106 irreducible k-points) on 4 vCPUs (AMD EPYC), summing to 50 s.", "Together these used 4.4 vCPU-hours."]}}